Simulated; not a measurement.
{"material": "YCoC2", "space_group": "Amm2 (38)", "method": "Plane-wave PAW DFT in our DFT code, on a perfect, fully ordered crystal, which may really be disordered, or stable only at another pressure or temperature. The main method, r²SCAN, relaxed it at 0 K within its space group, and searched its primitive cell for a lower electronic or magnetic state. Its Fermi surface is in r²SCAN, PBEsol, LAK (the meta-GGA of Lebeda, Aschebrock and Kümmel), HSE06 and r²SCAN with spin–orbit coupling, all from that structure and any moments, with no further search. Spin–orbit coupling is left out unless it's named. The interpolated bands were cut into sheets at a row of energies, for a thermal mean at 295 K, and Chambers's formula was summed over the electrons' semiclassical orbits on them, without magnetic breakdown. Except in any section on phonons, the scattering isn't calculated. Every state is assumed to have either the same mean free path λ or the same relaxation time, whose size then cancels from the weak-field Hall coefficient.", "definitions": "The Hall tensor R is that of E = (R B) × J, and is negative for electrons. Its mean is a third of its trace. The Hall density is 1/|eR|, from that mean, and counts the carriers only for a single round pocket. ρλ is the resistivity times an equal path, and its mean is that of the mean conductivity. The Hall mobility is the size of the mean R over the mean resistivity, so in an anisotropic metal it mixes directions. It's left out where the anisotropy is extreme, or puts it above the mobility for every choice of axes. The ballistic conductance is per area of the named plane. x lies along a, y in the plane of a and b, and z at right angles to both.", "tests": "Our tests, as shares of a Hall tensor's largest component (or of 0.5e-10 m³/C, if that is more), for assumed scattering: in the main method, finer meshes and sheets moved about 4,000 metals' tensors at 0 K by a median 0.3%, about one in 100 by over 10%, and the worst by 56%. Our own sum over the triangles stands in for the orbits where the usual sheets failed, where ρλ differs over tenfold between directions, or where the tensors at 0 and 295 K lie very far apart. In PBEsol, VASP with BoltzTraP2 repeated 131 cells of up to 8 atoms within a median 2.5% for equal paths and 5% for equal times, though a tenth were over about 20% off, and the worst 73%. The finer settings moved the mean transverse magnetoresistance at 100 T nm by a median 0.3% of itself and up to 20%, where it's over 0.001%. HSE06's k-mesh is twice as coarse as the others', and neither it nor the phonons' meshes were tested.", "lab_check": "Our Hall coefficients missed their lab check, which was fixed beforehand for equal paths. In 15 nonmagnetic compounds at room temperature, two of them silicides and none an aluminide, the main method's differed from the measured ones by a median 59%, with one sign wrong, and 5 of 14 elements' signs were wrong too. For equal times the compounds' differed by 57%, with no sign wrong. With the phonons' own scattering they differed by 39%, with no sign wrong, in the 14 that gave a value. Most of the measurements are of films or were read off figures, and three doubtful ones were left out. Other studies of three of our worst misses, which we looked for only afterwards, differ from those used by up to tenfold and lie nearer to ours, so these figures may overstate our errors up to twofold.", "doubts": ["Some of these results are doubtful; see the notes after them."], "with_the_phonons'_scattering": {"method": "The linearised Boltzmann equation was solved at 295 K, at each functional's own 0 K lattice and without spin–orbit coupling, with harmonic phonons and their couplings from density-functional perturbation theory. It leaves out thermal expansion, anharmonicity, defects and all other scattering. The mean free path is ρλ over the resistivity, averaged over three axes.", "by_method": {"r²SCAN": {"Hall_coefficient_1e-10_m3_C": {"field along a": 4.29, "field along b": 3.04, "field along c": -8.9, "mean": -0.522}, "resistivity_uohm_cm": {"along a": 47.5, "along b": 73.7, "along c": 56.9, "mean": 57.5}, "mean_free_path_nm": 4.92, "cell_lengths_A": [3.582, 4.472, 5.958]}, "PBEsol": {"Hall_coefficient_1e-10_m3_C": {"field along a": 5.71, "field along b": 2.95, "field along c": -6.46, "mean": 0.734}, "resistivity_uohm_cm": {"along a": 40.0, "along b": 59.6, "along c": 43.5, "mean": 46.3}, "mean_free_path_nm": 5.2, "Hall_mobility_cm2_V_s": 1.6, "cell_lengths_A": [3.541, 4.469, 5.895]}, "RPBE": {"Hall_coefficient_1e-10_m3_C": {"field along a": 5.67, "field along b": 2.05, "field along c": -7.54, "mean": 0.058}, "resistivity_uohm_cm": {"along a": 43.5, "along b": 73.5, "along c": 54.6, "mean": 54.6}, "mean_free_path_nm": 4.69, "cell_lengths_A": [3.619, 4.528, 6.019]}}, "the_resistivity's_lab_check": "This method missed its lab check. At room temperature the main method differed from the measured phonon-limited resistivities of 10 compounds by a factor of 1.6 on average (7 too low). Studies of one compound can differ by 70%. It differed from 16 less certain values, most of which include defects' resistance, by a factor of 1.9 on average (15 too low).", "notes_on_the_results": {"doubts": ["With the phonons' scattering, the methods disagree on the mean Hall coefficient's sign."]}}, "Hall_coefficient_at_295_K_for_assumed_scattering_1e-10_m3_C": {"r²SCAN": {"equal_mean_free_paths": {"field along a": 7.12, "field along b": 0.882, "field along c": -10.6, "mean": -0.854}, "equal_relaxation_times": {"field along a": 5.31, "field along b": 2.58, "field along c": -9.22, "mean": -0.444}}, "PBEsol": {"equal_mean_free_paths": {"field along a": 7.16, "field along b": 1.69, "field along c": -8.63, "mean": 0.074}, "equal_relaxation_times": {"field along a": 5.83, "field along b": 2.19, "field along c": -7.79, "mean": 0.076}}, "LAK": {"equal_mean_free_paths": {"field along a": 7.44, "field along b": 0.739, "field along c": -11.3, "mean": -1.04}, "equal_relaxation_times": {"field along a": 5.39, "field along b": 2.77, "field along c": -9.16, "mean": -0.335}}, "HSE06": {"equal_mean_free_paths": {"field along a": 11.4, "field along b": -1.65, "field along c": -19.6, "mean": -3.29}, "equal_relaxation_times": {"field along a": 10.8, "field along b": 3.82, "field along c": -19.2, "mean": -1.53}}, "r²SCAN with spin–orbit coupling": {"equal_mean_free_paths": {"field along a": 7.48, "field along b": 1.09, "field along c": -10.7, "mean": -0.725}, "equal_relaxation_times": {"field along a": 5.63, "field along b": 2.82, "field along c": -9.29, "mean": -0.282}}}, "its_mean_for_equal_paths": {"sign": "The methods disagree on its sign.", "range_across_methods_1e-10_m3_C": 3.36, "as_percent_of_their_mean_size": 280.0}, "by_band_in_r²SCAN_for_equal_paths": {"about": "The bands near the Fermi level, upwards in energy, but for those with next to no part. Two that a screw axis sticks together on a face of the zone count as one.", "bands": [{"percent_of_the_conductivity": 45.8, "part_of_the_mean_Hall_coefficient_1e-10_m3_C": 5.5}, {"percent_of_the_conductivity": 54.2, "part_of_the_mean_Hall_coefficient_1e-10_m3_C": -6.36}]}, "magnetoresistance": {"about": "The rise of the resistivity in a field, in % and to no finer than 0.001, for equal paths. It depends only on the field times the path. A mean is over fields and currents along x, y and z. These values have no lab check.", "transverse_mean": {"r²SCAN": {"100 T nm": 1.2, "1000 T nm": 35.0}, "PBEsol": {"100 T nm": 1.2, "1000 T nm": 35.0}, "LAK": {"100 T nm": 1.2, "1000 T nm": 36.0}, "HSE06": {"100 T nm": 1.5, "1000 T nm": 52.0}, "r²SCAN with spin–orbit coupling": {"100 T nm": 1.2, "1000 T nm": 35.0}}, "longitudinal_mean": {"r²SCAN": {"100 T nm": 0.51, "1000 T nm": 12.0}, "PBEsol": {"100 T nm": 0.49, "1000 T nm": 12.0}, "LAK": {"100 T nm": 0.51, "1000 T nm": 12.0}, "HSE06": {"100 T nm": 0.58, "1000 T nm": 12.0}, "r²SCAN with spin–orbit coupling": {"100 T nm": 0.46, "1000 T nm": 12.0}}, "in_r²SCAN_at_100_T_nm": {"field along x": {"current along x": 0.41, "current along y": 0.67, "current along z": 1.7}, "field along y": {"current along x": 0.9, "current along y": 0.41, "current along z": 1.5}, "field along z": {"current along x": 1.3, "current along y": 0.92, "current along z": 0.7}}}, "Fermi_surface": {"r²SCAN": {"rho_lambda_1e-16_ohm_m2": {"along a": 21.2, "along b": 32.9, "along c": 33.5, "mean": 28.0}, "mean_speed_1e5_m_s": 2.67, "ballistic_conductance_1e15_S_m2": {"(001)": 0.221, "(100)": 0.317, "(010)": 0.229, "(110)": 0.29, "(101)": 0.3, "(011)": 0.254, "(111)": 0.282}}, "PBEsol": {"rho_lambda_1e-16_ohm_m2": {"along a": 19.5, "along b": 29.2, "along c": 28.1, "mean": 24.8}, "mean_speed_1e5_m_s": 2.59, "ballistic_conductance_1e15_S_m2": {"(001)": 0.258, "(100)": 0.349, "(010)": 0.258, "(110)": 0.319, "(101)": 0.335, "(011)": 0.29, "(111)": 0.315}}, "LAK": {"rho_lambda_1e-16_ohm_m2": {"along a": 20.9, "along b": 34.6, "along c": 35.8, "mean": 28.7}, "mean_speed_1e5_m_s": 2.66, "ballistic_conductance_1e15_S_m2": {"(001)": 0.209, "(100)": 0.315, "(010)": 0.221, "(110)": 0.287, "(101)": 0.297, "(011)": 0.243, "(111)": 0.278}}, "HSE06": {"rho_lambda_1e-16_ohm_m2": {"along a": 36.7, "along b": 44.7, "along c": 51.7, "mean": 43.5}, "mean_speed_1e5_m_s": 3.05, "ballistic_conductance_1e15_S_m2": {"(001)": 0.147, "(100)": 0.189, "(010)": 0.17, "(110)": 0.181, "(101)": 0.184, "(011)": 0.168, "(111)": 0.178}}, "r²SCAN with spin–orbit coupling": {"rho_lambda_1e-16_ohm_m2": {"along a": 21.6, "along b": 32.9, "along c": 33.9, "mean": 28.2}, "mean_speed_1e5_m_s": 2.64, "ballistic_conductance_1e15_S_m2": {"(001)": 0.219, "(100)": 0.312, "(010)": 0.228, "(110)": 0.287, "(101)": 0.297, "(011)": 0.253, "(111)": 0.279}}}, "at_0_K": {"Hall_coefficient_1e-10_m3_C": {"r²SCAN": {"equal_mean_free_paths": {"field along a": 7.12, "field along b": 0.633, "field along c": -11.2, "mean": -1.15}, "equal_relaxation_times": {"field along a": 5.34, "field along b": 3.08, "field along c": -9.4, "mean": -0.328}}, "HSE06": {"equal_mean_free_paths": {"field along a": 10.2, "field along b": -3.14, "field along c": -21.0, "mean": -4.65}, "equal_relaxation_times": {"field along a": 10.8, "field along b": 3.57, "field along c": -20.0, "mean": -1.91}}}, "largest_change_of_a_component_with_finer_meshes_and_sheets_in_r²SCAN": {"equal_mean_free_paths": {"1e-10_m3_C": 0.008, "percent_of_the_largest_component": 0.1}, "equal_relaxation_times": {"1e-10_m3_C": 0.006, "percent_of_the_largest_component": 0.1}}}, "copper_calculated_likewise": {"Hall_coefficient_at_295_K_1e-10_m3_C": {"with_the_phonons'_scattering": {"r²SCAN": -0.399, "PBEsol": -0.389, "RPBE": -0.477}, "equal_mean_free_paths": {"r²SCAN": -0.357, "PBEsol": -0.358, "LAK": -0.35, "HSE06": -0.375}, "equal_relaxation_times": {"r²SCAN": -0.452, "PBEsol": -0.453, "LAK": -0.444, "HSE06": -0.472}}, "transverse_magnetoresistance_at_100_T_nm_percent": {"r²SCAN": 0.027, "PBEsol": 0.027, "LAK": 0.027, "HSE06": 0.028}}, "structure_in_r²SCAN": {"conventional_cell": {"lengths_A": [3.5822, 4.4723, 5.9579], "angles_deg": [90.0, 90.0, 90.0]}, "primitive_vectors_A": [[3.5822, 0.0, 0.0], [0.0, 2.2361, 2.979], [0.0, -2.2361, 2.979]], "fractional_sites": [["Y", 0.0, 0.0, 0.0], ["Co", 0.5, 0.3846, 0.3846], ["C", 0.5, 0.8471, 0.5394], ["C", 0.5, 0.5394, 0.8471]]}, "notes_on_the_results": {"doubts": ["In HSE06 the program warned of a possible lower state, with a gap or unpaired spins, though true metals can get that warning too. None was searched for.", "The mean Hall coefficient's sign depends on the scattering: r²SCAN's for equal paths is the opposite of that for the phonons' own scattering in PBEsol and RPBE, and so may be wrong.", "In r²SCAN its bands' parts of the mean Hall coefficient for equal paths nearly cancel, so unequal scattering could change even its sign."]}, "run_times": ["r²SCAN relaxation of the crystal, with a search for lower electronic states, in our DFT code (4 atoms): 111 s on 32 vCPUs (AMD EPYC).", "r²SCAN Fermi sheets at 295 K, with their orbits in a magnetic field, in our DFT code (4 atoms): 38 s on 16 vCPUs (AMD EPYC).", "r²SCAN Fermi sheets at 0 K, with their orbits in a magnetic field, in our DFT code, 2 runs (4 atoms): 14 to 153 s each on 16 vCPUs (AMD EPYC, Intel Xeon).", "PBEsol Fermi sheets at 295 K, with their orbits in a magnetic field, in our DFT code (4 atoms): 98 s on 16 vCPUs (Intel Xeon).", "LAK Fermi sheets at 295 K, with their orbits in a magnetic field, in our DFT code (4 atoms): 66 s on 16 vCPUs (AMD EPYC 9755).", "HSE06 Fermi sheets at 295 K, with their orbits in a magnetic field, in our DFT code (4 atoms): 67 s on 16 vCPUs (AMD EPYC).", "HSE06 Fermi sheets at 0 K, with their orbits in a magnetic field, in our DFT code (4 atoms): 28 s on 16 vCPUs (AMD EPYC).", "r²SCAN with spin–orbit coupling Fermi sheets at 295 K, with their orbits in a magnetic field, in our DFT code (4 atoms): 93 s on 16 vCPUs (Intel Xeon).", "r²SCAN phonons and their Hall coefficient, in our DFT code (4 atoms): 948 s on 32 vCPUs (AMD EPYC).", "PBEsol relaxation of the crystal, with a search for lower electronic states, in our DFT code (4 atoms): 65 s on 32 vCPUs (Intel Xeon).", "PBEsol phonons and their Hall coefficient, in our DFT code (4 atoms): 1,164 s on 32 vCPUs (Intel Xeon).", "RPBE relaxation of the crystal, with a search for lower electronic states, in our DFT code (4 atoms): 64 s on 32 vCPUs (Intel Xeon).", "RPBE phonons and their Hall coefficient, in our DFT code (4 atoms): 544 s on 32 vCPUs (AMD EPYC)."]}